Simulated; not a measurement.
{"formula": "C14H16N2O6", "space_group": "P2_1/c", "property": "orbital make-up of the electronic states", "method": {"name": "r²SCAN+rVV10, with Löwdin's projections of the states", "program": "our DFT code", "known_error": "In our tests on 61 crystals, our DFT code and VASP agreed within 0.05 eV on a centre and 1 point on a share nine times in ten, but another choice of orbitals often changes a share by 10 to 60% of itself, and typically moves a centre by 0.1 eV, or by 0.3 for an early metal's d and 0.7 for a metal's p."}, "notes": ["Our DFT code projects the states on free atoms' orbitals, made orthogonal by Löwdin's method, and our own script averages over energy, so counts and shares are approximate.", "A shell's centre is the mean energy of the middle 80% of its filled states, over all its element's atoms, and its marks are the means around their 10% and 90% points. Its count includes its share of the bonds, so a formally empty shell has one too.", "What a shell has below the lowest energy that is counted, as in the 2s bands of N, O and F, is left out, so its count can be short.", "Energies are from the valence-band top, and states are counted down to −12 eV. A shell may have gaps between its marks, so its centre is a mean and needn't be a level. Weight in a distant band can pull a mark far out, and the centre too.", "The shares of the highest filled and the lowest empty state are means over any states that are degenerate with them. Those within 0.3 eV can differ, since a flatter band nearby can outweigh that state.", "The rest of the states lies in shells that aren't named, such as most elements' outer s, or in no orbital, as between the atoms.", "The remaining notes are on the crystal's structure and ground state.", "In a crystal of molecules, the gap in r²SCAN+rVV10 was typically 35 to 45% narrower than by G₀W₀ in our tests."], "caution": "The crystal's structure or ground state is in some doubt; see the notes after the results.", "structure": {"cell": {"a": 16.24, "b": 4.989, "c": 8.367, "beta": 98.01}, "sites": [["C", "4e", 0.0248, 0.1978, 0.3999], ["C", "4e", 0.053, 0.711, 0.0505], ["C", "4e", 0.0786, 0.5135, 0.9504], ["C", "4e", 0.1596, 0.549, 0.8881], ["C", "4e", 0.2664, 0.1404, 0.2491], ["C", "4e", 0.3388, 0.4872, 0.8566], ["C", "4e", 0.4401, 0.676, 0.3711], ["H", "4e", 0.043, 0.1503, 0.819], ["H", "4e", 0.0948, 0.6249, 0.5881], ["H", "4e", 0.176, 0.142, 0.8552], ["H", "4e", 0.2519, 0.4808, 0.6401], ["H", "4e", 0.2853, 0.3394, 0.2142], ["H", "4e", 0.4161, 0.5846, 0.4736], ["H", "4e", 0.4927, 0.6945, 0.9135], ["H", "4e", 0.4579, 0.5236, 0.2896], ["O", "4e", 0.1911, 0.7255, 0.3817], ["O", "4e", 0.3619, 0.0761, 0.4953], ["O", "4e", 0.3746, 0.675, 0.7767], ["N", "4e", 0.1941, 0.1686, 0.3309]], "relaxed_in": "r²SCAN+rVV10", "starting_structure": "a measured one from the Crystallography Open Database"}, "values": {"filled_shells": {"C 2p": {"electrons_per_atom": 2.6, "centre_eV": -4.89, "lower_mark_eV": -8.9, "upper_mark_eV": -1.4}, "H 1s": {"electrons_per_atom": 0.7, "centre_eV": -5.36, "lower_mark_eV": -9.9, "upper_mark_eV": -2.3}, "O 2p": {"electrons_per_atom": 4.5, "centre_eV": -3.06, "lower_mark_eV": -6.9, "upper_mark_eV": -0.5}, "N 2p": {"electrons_per_atom": 3.7, "centre_eV": -4.98, "lower_mark_eV": -9.6, "upper_mark_eV": -0.5}}, "shares_within_0.3_eV_of_the_valence_band_top_percent": {"O 2p": 56, "N 2p": 21, "C 2p": 16, "H 1s": 4, "the rest": 3}, "shares_within_0.3_eV_of_the_conduction_band_bottom_percent": {"C 2p": 74, "O 2p": 12, "N 2p": 9, "H 1s": 1, "the rest": 4}, "shares_of_the_highest_filled_state_percent": {"O 2p": 54, "N 2p": 21, "C 2p": 19, "H 1s": 4, "the rest": 3}, "shares_of_the_lowest_empty_state_percent": {"C 2p": 75, "O 2p": 12, "N 2p": 8, "H 1s": 1, "the rest": 4}}, "ground_state": {"method": "r²SCAN+rVV10", "program": "our DFT code", "energy_above_hull_meV_per_atom": 193, "magnetic_order": "none"}, "notes_on_the_results": {"notes": ["The remaining notes are on the crystal's structure and ground state.", "The crystal's relaxation moved far from the starting structure.", "Its volume ends 11% smaller and its cell's c ends 7% shorter than in the measured structure from which it began. The calculation leaves out thermal and zero-point expansion."]}, "run_times": {"this_property": ["Our DFT code, r²SCAN+rVV10 single point with density of states (76 atoms, 45 k-points, 308-point k-mesh for the density of states): 2.3 min on 16 vCPUs (Intel Xeon)."]}}